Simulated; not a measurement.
{"material": "amorphous SiO₂/largely crystalline HfO₂ with an oxide layer of 75% Ac and 25% Pm", "family": "dipole layers between amorphous silica and largely crystalline hafnia", "design": {"dopant": "Ac", "codopant": "Pm", "share": 25}, "added_cations_1e14_per_cm2": {"Ac": 5.44, "Pm": 1.81}, "method": "Learned potentials made this structure. NEP89 quenched the two films, and PET-MAD relaxed them, and then, with every mass set to 25 u, melted the middle of the stack at 5000 K, held it at 3200 K for 4.5 ps, cooled it to 1400 K in 9 ps and then to 100 K, and relaxed it. r²SCAN in our DFT code at 500 eV (PAW, Γ point, dipole correction) then relaxed it for up to 12 steps, towards 0.12 eV/Å. Atoms tagged 0 stayed where the potentials put them, and those tagged 2 moved as one body. The undoped stacks' and crystalline oxides' values were calculated beforehand in our DFT code, with the same PAW files. A threshold shift is the vacuum step of a blank, which is the same stack with a layer of HfO₂, less this stack's. The learned potential is poor for open 4f shells, so it melted La in place of Pm, and only the DFT relaxation tells the two apart. There Pm is trivalent, with its 4f electrons held in the core, so their levels are left out of the gap.", "check_against_measurements": "This method missed its check: for six elements, differences between mean shifts were 0.32 V off, where 0.25 was allowed and predicting no change gives 0.44. That supports a large change's direction, and not its size. The other quantities are unchecked. No measured shift was compared for Ac. No measured shift was compared for Pm.", "limits": "There is no silicon channel, gate metal or fixed charge, and the layer was put at the interface by hand. The potentials have no explicit long-range electrostatics. PET-MAD's energies favour large dipoles more than r²SCAN's do, so it probably exaggerates differences between layers. The slab's free faces can set its gap. The melt's height is fixed by an assumed volume for each oxide, which the added thickness mostly repeats.", "note": "This is one small glass. Its step scatters from glass to glass by 0.6 to 1.2 V, depending on the layer, so only the mean of many is a prediction. A state's shares are as our DFT code divides it among the atoms, and another division would give other shares.", "caution": "Some of these results are doubtful; see the notes after them.", "zero_of_the_shifts": "The blank only adds HfO₂ to HfO₂, which should shift nothing, yet its vacuum step lies 0.26 ± 0.05 V from that of the stack with no layer, for an unknown cause. So the zero of these shifts is unsure by about that much, and those from the blank were mostly more negative than the measured ones.", "threshold_shift_of_all_cells_V": {"mean": -0.536, "standard_error": 0.059, "cells": 127, "mean_from_the_stack_with_no_layer": -0.267}, "r2SCAN": {"vacuum_step_hafnia_less_silica_eV": -2.185, "slab_gap_eV": 3.285, "highest_filled_state_shares": {"O": 0.95, "Si": 0.03, "Hf": 0.0, "Ac": 0.01, "Pm": 0.01}, "lowest_empty_state_shares": {"O": 0.47, "Si": 0.0, "Hf": 0.52, "Ac": 0.01, "Pm": 0.0}, "threshold_shift_V": 0.261, "largest_force_left_eV_per_angstrom": 0.584, "dopants": {"Ac": {"effective_coordination_number": 5.71, "oxygen_bond_angstrom": 2.572, "share_of_its_oxygens_on_Si": 0.36, "share_of_its_oxygens_on_Hf": 0.75}, "Pm": {"effective_coordination_number": 5.37, "oxygen_bond_angstrom": 2.397, "share_of_its_oxygens_on_Si": 0.42, "share_of_its_oxygens_on_Hf": 0.75}}, "Si_O_Si_bridges": 41, "oxygens_on_one_Si": 14, "O_O_bonds": 0}, "structure_from_the_learned_potentials": {"cell_angstrom": [10.5, 10.5, 30.0], "elements": "O O O O O Si O Si O O O O Si O Si O Si O Si O O O O Si O Si Si Si O Si O O O Si O Si Si O Si Si O O Si O O Si O Si O O O O O O O Si Si O O O O Si O O O O O O Si O O Si O O O O Hf O Hf Hf Hf Hf O O O O O O O Hf O O O O O O Hf O Hf Hf O O O O O O Hf O O O O Hf O Hf O O O Hf O Hf O O O O Hf O O O O O Hf Hf Hf O O Hf Hf O O Hf O Hf Hf Hf Ac O Pm O Ac O Ac O O O Pm O O O Ac Ac O O Ac O", "tags": "11101000101010011001111111101001000111111101001000110011101000000100001011211122222121222121112122121111212211212121222222112212221211111211211211111111111111111111", "positions_angstrom": [[4.94, 1.059, 10.716], [2.495, 7.617, 10.033], [3.21, 8.418, 12.473], [7.817, 4.798, 8.149], [1.904, 1.257, 12.074], [1.522, 1.25, 6.399], [5.402, 3.393, 7.892], [4.64, 0.647, 6.53], [8.047, 9.694, 10.53], [2.52, 8.545, 5.578], [4.237, 4.764, 9.855], [1.077, 5.396, 6.879], [4.781, 10.44, 9.538], [9.558, 6.74, 8.11], [8.636, 4.002, 6.993], [9.32, 1.053, 9.301], [2.679, 7.197, 11.626], [3.071, 0.876, 6.284], [10.462, 2.067, 8.752], [1.225, 6.678, 12.268], [3.74, 5.956, 11.963], [7.589, 7.089, 9.655], [0.391, 3.327, 12.764], [1.36, 2.662, 11.588], [7.477, 4.451, 16.252], [0.159, 7.45, 13.224], [8.555, 0.701, 10.664], [1.106, 8.886, 6.296], [6.912, 7.942, 12.056], [4.436, 5.568, 5.897], [0.708, 10.421, 5.836], [0.598, 2.716, 10.124], [4.964, 9.688, 5.896], [10.241, 6.297, 6.691], [1.336, 2.779, 5.793], [7.47, 6.988, 13.265], [8.425, 3.185, 16.538], [8.626, 9.984, 14.054], [5.9, 2.03, 11.56], [9.968, 10.339, 13.236], [2.658, 3.638, 11.58], [9.223, 5.088, 10.339], [2.011, 4.146, 6.425], [0.544, 0.426, 14.281], [1.316, 8.785, 7.922], [4.153, 4.334, 8.377], [6.088, 1.516, 13.049], [5.995, 3.208, 6.368], [0.04, 7.7, 5.913], [4.352, 5.691, 7.518], [0.472, 7.442, 14.828], [0.08, 8.966, 12.624], [7.597, 3.036, 6.262], [9.241, 5.176, 6.024], [3.19, 10.094, 9.597], [3.989, 4.474, 11.389], [7.06, 8.381, 10.489], [9.753, 3.099, 7.734], [9.155, 6.758, 13.063], [5.626, 4.54, 5.503], [3.855, 8.33, 7.817], [4.02, 8.399, 6.188], [4.667, 7.1, 5.452], [5.421, 1.825, 5.764], [1.115, 1.322, 7.944], [5.699, 9.126, 9.892], [2.792, 3.655, 7.778], [5.012, 0.698, 8.114], [2.661, 8.774, 8.84], [3.067, 4.83, 5.383], [7.421, 1.944, 10.876], [8.626, 5.834, 9.079], [6.941, 7.568, 17.501], [7.848, 2.482, 17.959], [2.249, 2.078, 24.615], [6.97, 5.476, 13.141], [4.144, 4.89, 20.298], [5.455, 9.821, 14.501], [7.499, 8.475, 24.188], [2.247, 5.889, 23.093], [0.498, 8.476, 24.191], [0.499, 3.225, 24.19], [7.499, 7.002, 22.8], [3.948, 7.096, 19.335], [0.498, 9.727, 22.606], [3.293, 10.23, 19.424], [0.499, 1.754, 22.801], [5.75, 7.33, 24.614], [0.499, 4.477, 22.608], [7.03, 0.682, 14.61], [9.246, 9.769, 24.562], [5.81, 5.873, 20.931], [2.219, 1.454, 21.05], [6.061, 1.843, 15.965], [9.247, 2.078, 24.614], [9.379, 8.346, 20.202], [3.999, 8.475, 24.192], [7.497, 1.753, 22.8], [6.484, 0.772, 17.656], [5.748, 5.889, 23.092], [5.97, 8.502, 20.278], [1.836, 8.254, 20.604], [7.873, 10.366, 18.799], [4.458, 6.842, 16.106], [2.248, 7.329, 24.617], [9.45, 5.654, 20.97], [5.747, 0.64, 23.09], [9.248, 7.328, 24.616], [7.366, 10.038, 16.286], [2.136, 5.428, 21.016], [3.996, 4.475, 22.609], [0.339, 6.827, 20.191], [7.498, 9.726, 22.605], [3.255, 0.554, 17.036], [3.996, 9.725, 22.607], [5.282, 3.239, 20.564], [2.246, 9.77, 24.565], [2.248, 0.64, 23.091], [0.499, 7.003, 22.801], [9.248, 0.64, 23.089], [5.748, 2.079, 24.615], [5.748, 4.521, 24.567], [0.476, 8.592, 17.833], [0.838, 5.76, 18.555], [7.498, 3.225, 24.191], [3.998, 1.753, 22.802], [2.813, 9.404, 16.018], [3.998, 7.002, 22.804], [7.496, 4.476, 22.607], [2.245, 4.52, 24.568], [7.778, 9.512, 20.527], [9.248, 5.89, 23.092], [5.935, 6.879, 19.048], [3.128, 1.652, 15.401], [9.049, 0.676, 21.003], [3.778, 8.724, 20.549], [4.172, 1.617, 20.176], [9.248, 4.518, 24.564], [1.572, 1.549, 17.725], [5.645, 8.44, 15.957], [5.749, 9.771, 24.564], [1.34, 3.334, 21.058], [1.195, 3.797, 17.987], [3.998, 3.225, 24.192], [5.126, 4.252, 16.244], [4.675, 1.743, 18.242], [2.147, 7.262, 16.664], [10.032, 3.574, 16.839], [9.075, 8.38, 16.342], [2.743, 3.47, 19.531], [8.652, 4.107, 12.276], [9.471, 0.847, 12.008], [5.221, 5.012, 18.505], [7.198, 7.598, 14.745], [0.937, 2.524, 14.982], [5.046, 9.817, 17.38], [10.466, 3.096, 19.79], [2.347, 4.345, 16.522], [3.234, 10.415, 13.496], [7.887, 3.131, 20.429], [5.728, 0.601, 20.932], [8.608, 2.208, 15.201], [0.553, 10.335, 19.534], [5.312, 3.546, 11.757]]}, "structure_after_r2SCAN": {"cell_angstrom": [10.5, 10.5, 30.0], "elements": "O O O O O Si O Si O O O O Si O Si O Si O Si O O O O Si O Si Si Si O Si O O O Si O Si Si O Si Si O O Si O O Si O Si O O O O O O O Si Si O O O O Si O O O O O O Si O O Si O O O O Hf O Hf Hf Hf Hf O O O O O O O Hf O O O O O O Hf O Hf Hf O O O O O O Hf O O O O Hf O Hf O O O Hf O Hf O O O O Hf O O O O O Hf Hf Hf O O Hf Hf O O Hf O Hf Hf Hf Ac O Pm O Ac O Ac O O O Pm O O O Ac Ac O O Ac O", "tags": "11101000101010011001111111101001000111111101001000110011101000000100001011211122222121222121112122121111212211212121222222112212221211111211211211111111111111111111", "positions_angstrom": [[4.936, 0.978, 10.798], [2.529, 7.65, 10.074], [3.201, 8.275, 12.611], [7.817, 4.798, 8.149], [1.58, 1.06, 11.709], [1.522, 1.25, 6.399], [5.402, 3.393, 7.892], [4.64, 0.647, 6.53], [8.034, 9.65, 10.381], [2.52, 8.545, 5.578], [3.915, 4.884, 9.799], [1.077, 5.396, 6.879], [4.76, 10.433, 9.526], [9.558, 6.74, 8.11], [8.636, 4.002, 6.993], [9.424, 0.923, 9.182], [2.633, 7.149, 11.656], [3.071, 0.876, 6.284], [10.462, 2.067, 8.752], [1.123, 6.709, 12.192], [3.581, 5.806, 12.032], [7.532, 7.078, 9.553], [0.405, 3.302, 12.694], [1.287, 2.599, 11.49], [7.604, 4.84, 15.781], [0.073, 7.527, 13.111], [8.497, 0.673, 10.45], [1.106, 8.886, 6.296], [6.829, 7.961, 11.93], [4.436, 5.568, 5.897], [0.708, 10.421, 5.836], [0.53, 2.854, 10.057], [4.964, 9.688, 5.896], [10.241, 6.297, 6.691], [1.336, 2.779, 5.793], [7.38, 7.064, 13.169], [8.464, 3.552, 16.18], [8.604, 10.097, 13.904], [5.999, 2.117, 11.252], [9.928, 10.457, 13.042], [2.762, 3.328, 11.601], [9.132, 5.113, 10.391], [2.011, 4.146, 6.425], [0.474, 0.564, 14.105], [1.316, 8.785, 7.922], [4.153, 4.334, 8.377], [6.647, 2.013, 12.72], [5.995, 3.208, 6.368], [0.04, 7.7, 5.913], [4.352, 5.691, 7.518], [0.428, 7.569, 14.712], [0.034, 9.046, 12.488], [7.597, 3.036, 6.262], [9.241, 5.176, 6.024], [3.168, 10.118, 9.568], [3.898, 4.402, 11.306], [7.017, 8.367, 10.37], [9.753, 3.099, 7.734], [9.056, 6.858, 13.02], [5.626, 4.54, 5.503], [3.855, 8.33, 7.817], [4.02, 8.399, 6.188], [4.667, 7.1, 5.452], [5.421, 1.825, 5.764], [1.115, 1.322, 7.944], [5.65, 9.105, 9.808], [2.792, 3.655, 7.778], [5.012, 0.698, 8.114], [2.661, 8.774, 8.84], [3.067, 4.83, 5.383], [7.356, 1.895, 10.342], [8.626, 5.834, 9.079], [6.875, 7.988, 17.226], [7.797, 2.953, 17.589], [2.158, 2.694, 24.24], [6.814, 5.563, 13.183], [4.053, 5.38, 19.917], [5.429, 10.19, 14.155], [7.408, 9.092, 23.813], [2.156, 6.505, 22.717], [0.407, 9.093, 23.815], [0.408, 3.841, 23.815], [7.408, 7.619, 22.425], [3.784, 7.638, 18.94], [0.407, 10.343, 22.23], [3.188, 10.734, 19.09], [0.408, 2.37, 22.425], [5.658, 7.947, 24.239], [0.408, 5.093, 22.232], [7.056, 0.939, 14.334], [9.155, 10.386, 24.186], [5.684, 6.435, 20.579], [2.11, 1.984, 20.697], [6.094, 2.223, 15.577], [9.156, 2.694, 24.238], [9.245, 8.972, 20.004], [3.908, 9.092, 23.816], [7.406, 2.369, 22.424], [6.395, 1.247, 17.293], [5.656, 6.505, 22.717], [5.826, 9.041, 19.947], [1.735, 8.781, 20.333], [7.816, 10.909, 18.47], [4.378, 7.284, 15.891], [2.157, 7.945, 24.241], [9.384, 6.265, 20.539], [5.656, 1.256, 22.714], [9.157, 7.945, 24.24], [7.281, 10.355, 16.047], [2.08, 5.957, 20.649], [3.905, 5.091, 22.234], [0.272, 7.434, 19.653], [7.407, 10.342, 22.229], [3.142, 0.841, 16.773], [3.905, 10.342, 22.232], [5.183, 3.759, 20.222], [2.155, 10.387, 24.189], [2.156, 1.256, 22.715], [0.407, 7.62, 22.426], [9.157, 1.257, 22.714], [5.657, 2.696, 24.24], [5.656, 5.137, 24.191], [0.287, 8.635, 17.874], [0.926, 6.101, 18.179], [7.407, 3.841, 23.815], [3.907, 2.369, 22.426], [2.546, 9.645, 15.973], [3.907, 7.618, 22.429], [7.405, 5.092, 22.232], [2.154, 5.136, 24.192], [7.633, 10.069, 20.184], [9.157, 6.506, 22.716], [5.768, 7.401, 18.714], [2.998, 1.799, 15.061], [8.943, 1.292, 20.654], [3.654, 9.224, 20.217], [4.069, 2.142, 19.79], [9.156, 5.135, 24.188], [1.468, 1.942, 17.379], [5.593, 8.851, 15.651], [5.658, 10.387, 24.188], [1.231, 3.906, 20.69], [1.225, 4.2, 17.603], [3.907, 3.841, 23.816], [5.213, 4.807, 15.761], [4.596, 2.179, 17.88], [2.092, 7.436, 16.434], [10.068, 3.921, 16.464], [8.995, 8.637, 16.137], [2.692, 3.924, 19.197], [8.535, 4.082, 12.365], [9.304, 0.939, 11.85], [5.159, 5.528, 18.152], [7.076, 7.822, 14.574], [0.841, 2.623, 14.861], [4.963, 10.241, 17.045], [10.401, 3.58, 19.424], [2.402, 4.77, 16.176], [2.982, 10.471, 13.265], [7.787, 3.675, 20.024], [5.671, 1.177, 20.564], [8.692, 2.477, 14.919], [0.418, 10.874, 19.327], [5.354, 3.606, 11.36]]}, "notes_on_the_results": {"known_limit": "Where our DFT code holds a lanthanide's 4f shell in the core, it uses pslibrary's PAW files with an added f projector. That projector was set by agreement with VASP, so a repeat in VASP isn't wholly independent. "}, "run_times": ["melt and quench of 2 cells with the learned potential PET-MAD, 64 runs (164 atoms): 2,032 to 6,404 s each on 4 vCPUs (AMD EPYC, Intel Xeon).", "r²SCAN relaxation in our DFT code, 127 runs (164 atoms): 385 to 2,608 s each on 16 vCPUs (AMD EPYC, Intel Xeon).", "HSE06 single point in our DFT code, 4 runs (164 atoms): 927 to 1,540 s each on 16 vCPUs (AMD EPYC)."]}